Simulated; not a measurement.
{"guest": "Hf", "face": "W(110)", "about": "Hf in place of W, from the face inwards. That bears on whether it gathers at the face of a growing film of W, or is buried in it.", "method": "Plane-wave PAW DFT in VASP 6.6.1, with its usual datasets at 450 eV. rev-vdW-DF2 made the structures, from the proposals of the learned potential PET-MAD. RPBE, BEEF-vdW and r²SCAN+rVV10 are single points on those, with all lengths scaled to each one's own lattice. The face is an ideal one, in a small cell with no other defect, and energies are electronic unless they say otherwise. The slab is W48, 11.1 Å thick with its lowest 16 atoms held, in a cell of 0.57 nm² by 24.7 Å. Its k-mesh is 3×3 for structures and 5×5 for energies, which are extrapolated from a Gaussian smearing of 0.2 eV, and have a dipole correction. The slab's runs have no spin, and each state was tested for a magnet from one start in rev-vdW-DF2. Against rev-vdW-DF2's, lengths are +0.8% in RPBE, +0.5% in BEEF-vdW, -0.1% in r²SCAN+rVV10. The guest is counted from solid Hf, and the atom that it replaces from solid W.", "search": "One W atom was replaced in each of 3 of its planes. At each site, PET-MAD relaxed 32 starts up to 1.5 Å off the site, and DFT the lowest one or two that stayed within 2.4 Å of it and left the other atoms on theirs. Any structure in which whole planes of the film had slid was set aside, even if lower, since these values are for the unfaulted film. The guest may be lower between the atoms, on top of the face, or where a neighbour has filled the site, none of which is sought here, and nor is any barrier.", "known_errors": ["Our check against measurements, mostly quoted ones, had only lone atoms in pure metals, with no halogen and only two on a lattice site. It added the interstitials' zero-point energies. For the deepest H's energy against the enthalpy of solution in the bulk, in 14 cases (H), rev-vdW-DF2 was off by a mean 0.11 eV (24% of their mean size), and by 21% in the changes between them, which met our mark. The first figure is 42% in RPBE, 52% in BEEF-vdW and 23% in r²SCAN+rVV10. For the face's state against the deepest, beside the enthalpy of segregation, in 15 cases (C, S, Si and H), rev-vdW-DF2 was off by a mean 0.29 eV (23% of their mean size), and by 56% in the changes between them, which missed our mark. The first figure is 25% in RPBE, 25% in BEEF-vdW and 30% in r²SCAN+rVV10. Those on a lattice site were off by 0.70 eV (50%) and 0.75 eV (79%), against measurements that we had marked beforehand as weak.", "In random samples, the differences between a case's states and tops moved by a mean 0.01 eV (1% of their mean size) and at most 0.10 eV, in 174 cases, with two more k-points each way in rev-vdW-DF2. Lone atoms' formation energies then moved by a mean 0.01 eV (1% of their mean size) and at most 0.14 eV, in 171 cases. The Bader charges' grid wasn't tested.", "Our DFT code, a second code with its own datasets, differed on the energies between states and tops by a mean 0.02 eV (1% of their mean size) and at most 0.14 eV, in 122 cases, and in r²SCAN+rVV10 by a mean 0.02 eV (1% of their mean size) and at most 0.15 eV, in 122 cases. It didn't repeat the formation energies.", "On lattice sites, a larger slab moved those differences in rev-vdW-DF2 by a mean 0.11 eV (13% of their mean size) and at most 0.53 eV, in 18 cases, and the formation energies by a mean 0.09 eV (5% of their mean size) and at most 0.59 eV, in 20 cases.", "Between the atoms, a larger slab moved those differences in rev-vdW-DF2 by a mean 0.08 eV (4% of their mean size) and at most 0.37 eV, in 9 cases, and the formation energies by a mean 0.05 eV (4% of their mean size) and at most 0.20 eV, in 9 cases.", "With three times the starts, on the same potential, 1 of 119 states and 1 of 15 tops were new or over 0.05 eV lower."], "sites": [{"site_under_the_outermost_atoms_Å": 0.0, "the_guest_lies": "in the site", "formation_energy_eV": {"rev-vdW-DF2": -1.16, "RPBE": -1.04, "BEEF-vdW": -1.07, "r²SCAN+rVV10": -1.16, "range": "0.12 eV, 11% of their mean size", "signs": "agree"}, "energy_over_that_at_4.4_Å_eV": {"rev-vdW-DF2": -0.83, "RPBE": -0.82, "BEEF-vdW": -0.82, "r²SCAN+rVV10": -0.87, "range": "0.05 eV, 6% of their mean size", "signs": "agree"}, "in_rev-vdW-DF2": {"move_off_the_site_Å": 0.28, "height_over_the_clean_face's_outermost_atoms_Å": 0.28, "nearest_neighbours_Å": {"W": [2.84, 2.84, 2.84, 2.84, 2.93, 2.93, 3.17, 3.17, 3.3, 3.3]}, "bader_charge_e": 1.02, "largest_move_of_a_film_atom_Å": 0.08, "it_and_its_neighbours_Å": "Hf 0.00 0.00 0.28; W -2.66 -0.94 -0.01; W 0.00 -2.82 -0.01; W 2.66 0.94 -0.01; W 0.00 2.82 -0.01; W 1.30 -0.92 -2.17; W -1.30 0.92 -2.17; W -2.57 1.82 -0.01; W 2.57 -1.82 -0.01; W -1.28 -1.82 -2.15; W 1.28 1.82 -2.15"}}, {"site_under_the_outermost_atoms_Å": 2.2, "the_guest_lies": "in the site", "formation_energy_eV": {"rev-vdW-DF2": -0.29, "RPBE": -0.15, "BEEF-vdW": -0.21, "r²SCAN+rVV10": -0.21, "range": "0.14 eV, 65% of their mean size", "signs": "agree"}, "energy_over_that_at_4.4_Å_eV": {"rev-vdW-DF2": 0.04, "RPBE": 0.06, "BEEF-vdW": 0.05, "r²SCAN+rVV10": 0.08, "range": "0.04 eV, of values near zero", "signs": "agree"}, "in_rev-vdW-DF2": {"move_off_the_site_Å": 0.0, "height_over_the_clean_face's_outermost_atoms_Å": -2.16, "nearest_neighbours_Å": {"W": [2.76, 2.76, 2.78, 2.78, 2.78, 2.78, 2.79, 2.79, 3.12, 3.13, 3.18, 3.18, 3.19, 3.19]}, "bader_charge_e": 1.1, "largest_move_of_a_film_atom_Å": 0.08, "it_and_its_neighbours_Å": "Hf 0.00 0.00 -2.16; W 1.34 -0.95 0.06; W -1.34 0.95 0.06; W 2.62 0.93 -2.16; W 0.01 2.78 -2.16; W -2.62 -0.93 -2.16; W -0.01 -2.78 -2.16; W 1.31 -0.93 -4.44; W -1.31 0.93 -4.44; W 1.29 1.83 0.01; W -1.29 -1.83 0.01; W -2.60 1.84 -2.15; W 2.60 -1.84 -2.15; W -1.30 -1.84 -4.42; W 1.30 1.84 -4.42"}}, {"site_under_the_outermost_atoms_Å": 4.4, "the_guest_lies": "in the site", "formation_energy_eV": {"rev-vdW-DF2": -0.33, "RPBE": -0.22, "BEEF-vdW": -0.25, "r²SCAN+rVV10": -0.29, "range": "0.11 eV, 40% of their mean size", "signs": "agree"}, "in_rev-vdW-DF2": {"move_off_the_site_Å": 0.01, "height_over_the_clean_face's_outermost_atoms_Å": -4.41, "nearest_neighbours_Å": {"W": [2.78, 2.78, 2.78, 2.78, 2.79, 2.79, 2.79, 2.8, 3.17, 3.17, 3.18, 3.18, 3.19, 3.19]}, "bader_charge_e": 1.11, "largest_move_of_a_film_atom_Å": 0.05, "it_and_its_neighbours_Å": "Hf 0.00 0.00 -4.41; W 0.01 2.78 -4.41; W -2.62 -0.93 -4.41; W 2.62 0.93 -4.41; W -0.01 -2.78 -4.41; W 1.31 -0.93 -6.68; W -1.31 0.93 -6.68; W -1.31 0.93 -2.12; W 1.31 -0.93 -2.12; W -1.29 -1.83 -6.65; W 1.30 1.83 -6.65; W -2.60 1.84 -4.41; W 2.60 -1.84 -4.41; W 1.30 1.84 -2.14; W -1.30 -1.84 -2.14"}}], "run_times": ["rev-vdW-DF2 single points on a crystal at several volumes in VASP, 2 runs (1 to 2 atoms): 280 to 403 s each on 16 vCPUs (AMD EPYC, Intel Xeon).", "RPBE single points on a crystal at several volumes in VASP, 2 runs (1 to 2 atoms): 21 to 37 s each on 16 vCPUs (AMD EPYC).", "BEEF-vdW single points on a crystal at several volumes in VASP, 2 runs (1 to 2 atoms): 228 to 448 s each on 16 vCPUs (AMD EPYC, Intel Xeon).", "r²SCAN+rVV10 single points on a crystal at several volumes in VASP, 2 runs (1 to 2 atoms): 94 to 334 s each on 16 vCPUs (AMD EPYC, Intel Xeon).", "a search with the learned potential PET-MAD, 4 runs (48 atoms): 34 to 45 s each on 16 vCPUs (AMD EPYC).", "rev-vdW-DF2 relaxation of a slab in VASP, with the learned potential PET-MAD choosing the steps, 5 runs (48 atoms): 640 to 1,058 s each on 16 vCPUs (AMD EPYC).", "rev-vdW-DF2 single point on a slab in VASP, with Bader's charges by critic2, 4 runs (48 atoms): 551 to 731 s each on 16 vCPUs (AMD EPYC, Intel Xeon).", "RPBE, BEEF-vdW and r²SCAN+rVV10 single points on a slab in VASP, 4 runs (48 atoms): 2,260 to 5,030 s each on 16 vCPUs (AMD EPYC).", "rev-vdW-DF2 test for spin in VASP, 4 runs (48 atoms): 1,117 to 2,112 s each on 16 vCPUs (AMD EPYC, Intel Xeon)."]}